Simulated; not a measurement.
{"formula": "TaPt3", "space_group": "P2_1/m", "property": "relaxed structure and ground state", "method": {"name": "MS2", "program": "VASP 6.6.1", "in_general": "The crystal is relaxed with density functional theory in VASP, a plane-wave PAW code, using MS2, a meta-GGA functional, with spin. DFT starts from a learned potential's guess (PET-MAD or PET-OMat) where that lies near the starting structure, and from the starting structure too where the guess goes far. A few collinear magnetic orders are tried wherever a moment survives, and the relaxation keeps the starting symmetry unless such an order lowers it. All this is at 0 K, for perfectly ordered crystals, without zero-point energy, spin–orbit coupling, a Hubbard U or long-range dispersion forces. VASP gives the energies, forces and stresses, and our own optimiser moves the atoms and the cell, with the stress corrected for the finite cutoff. In our tests, runs on one structure settled in states up to 0.17 eV per atom apart, and volumes were up to 8% too small."}, "values": {"volume_Å3_per_atom": 15.26, "density_g_per_cm3": 20.85, "formation_energy_eV_per_atom": -0.744, "band_gap_eV": 0.0, "magnetic_order": "none"}, "structure": {"cell": {"a": 4.86, "b": 5.522, "c": 9.257, "beta": 100.66}, "sites": [["Ta", "2e", 0.1208, 0.25, 0.3773], ["Ta", "2e", 0.2881, 0.25, 0.8729], ["Pt", "2e", 0.7072, 0.25, 0.128], ["Pt", "2e", 0.891, 0.25, 0.6239], ["Pt", "4f", 0.208, 0.0013, 0.1229], ["Pt", "4f", 0.3805, -0.0014, 0.6258]], "relaxed_in": "MS2", "starting_structure": "a measured one from the Crystallography Open Database", "before_relaxation": {"space_group": "P2_1/m", "cell": {"a": 4.869, "b": 5.537, "c": 9.267, "beta": 100.59}, "sites": [["Ta", "2e", 0.125, 0.25, 0.375], ["Ta", "2e", 0.2917, 0.25, 0.875], ["Pt", "2e", 0.7083, 0.25, 0.125], ["Pt", "2e", 0.875, 0.25, 0.625], ["Pt", "4f", 0.2083, 0, 0.125], ["Pt", "4f", 0.375, 0, 0.625]]}}, "measured": ["Measured at an unlisted temperature: a = 4.869 Å, b = 5.537 Å, c = 9.267 Å and β = 100.59° (Transactions of the Metallurgical Society of AIME 233, 855, 1965; COD 1523695). The relaxed volume is 0.6% smaller. In the measured cell, the relaxed fractional coordinates put every atom within 0.08 Å of its measured place."], "notes_on_the_results": {"notes": ["Relaxed TaPt₃: space group P2_1/m, 16 atoms in the primitive cell, 15.26 Å³ per atom, 20.85 g/cm³", "Neighbours: Ta1 has 12 Pt at 2.72 to 2.82 Å [anticuboctahedron]. Ta2 has 12 Pt at 2.72 to 2.82 Å [cuboctahedron]. Pt1 has 8 Pt (2 at 2.76, 2 at 2.78 and 4 at 2.80 Å) and 4 Ta (2 at 2.76, 1 at 2.77 and 1 at 2.82 Å) [cuboctahedron]. Pt2 has 4 Ta (2 at 2.72 and 2 at 2.76 Å) and 8 Pt at 2.75 to 2.85 Å [anticuboctahedron]. Pt3 has 8 Pt at 2.75 to 2.84 Å and 4 Ta at 2.78 to 2.82 Å [cuboctahedron]. Pt4 has 8 Pt at 2.75 to 2.85 Å and 4 Ta (2 at 2.78 and 2 at 2.79 Å) [anticuboctahedron]. The shortest Ta–Ta distance is 3.89 Å.", "Formation energy: −0.744 eV per atom, from bcc Ta (space group Im-3m) and fcc Pt (space group Fm-3m).", "Magnetism: no moments. No lower state came from starting with parallel spins.", "Band gap (MS2): none, so it is a metal. The density of states at the Fermi level, averaged over about 0.1 eV, is 0.35 per eV per atom."]}, "run_times": {"this_calculation": ["The learned potential PET-MAD, first guess at the structure, which DFT may not use (16 atoms): 11 s on 4 vCPUs (AMD EPYC).", "VASP, MS2 single point (16 atoms, 24 k-points, spin-polarised, light settings): 19 min on 4 vCPUs (AMD EPYC).", "VASP, MS2 single point, 3 runs (16 atoms): from 4.6 min (108 k-points, light settings) to 9.8 min (192 k-points) on 16 vCPUs, summing to 21 min.", "The learned potential PET-OMat, finite-difference Hessian to precondition DFT's relaxation (16 atoms): 9 s on 4 vCPUs (Intel Xeon).", "VASP, MS2 relaxation (16 atoms, 90 k-points, 4 steps): 42 min on 16 vCPUs (AMD EPYC).", "VASP, MS2 single point with band energies (16 atoms, 192 k-points, bands at 168 k-points): 35 min on 16 vCPUs (AMD EPYC).", "Together these used 27 vCPU-hours."]}}